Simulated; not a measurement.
{"formula": "AgV3O8", "space_group": "P2_1/m", "property": "surface energy and band edges", "of": {"face": "(1 0 -1)", "termination": "half a plane of Ag, with O at 0.68 Å beneath it as cut"}, "method": {"name": "r²SCAN on a slab, with HSE06 for the band edges that are marked so", "program": "dft", "known_error": "In our tests on ten faces, ionisation energies were on average 0.4 eV off in HSE06 and 0.8 in r²SCAN, and up to 1.1 and 1.7 too low (MgO), and seven faces' affinities 0.3 and 0.4 eV off on average, and up to 0.9 and 1.2; the surface energy is untested."}, "notes": ["The cut leaves half of one plane on each side, and a face that ends in a whole plane can have very different values.", "The cut breaks 13.9 Ag–O (2.38 to 2.40 Å) bonds per nm², for the two new faces together.", "The slab is bare and stoichiometric. A learned potential (PET-OMat) chose its cut and starting positions, from which r²SCAN relaxed it, with its middle held. A reconstruction may have been missed.", "The remaining notes are on the crystal's structure and ground state.", "r²SCAN puts Cu's and Ag's filled d levels too high, so such a compound's gap is typically 0.8 to 1.5 eV too narrow, and can close."], "caution": "Some of these results are doubtful; see the notes after them.", "structure": {"cell": {"a": 7.245, "b": 3.559, "c": 12.131, "beta": 107.24}, "sites": [["Ag", "2e", 0.1879, 0.25, 0.184], ["V", "2e", 0.6839, 0.25, 0.042], ["V", "2e", 0.7395, 0.25, 0.3078], ["V", "2e", 0.8819, 0.25, 0.5766], ["O", "2e", 0.0456, 0.25, 0.4293], ["O", "2e", 0.1772, 0.25, 0.6742], ["O", "2e", 0.3983, 0.25, 0.9592], ["O", "2e", 0.524, 0.25, 0.2218], ["O", "2e", 0.6914, 0.25, 0.4484], ["O", "2e", 0.7823, 0.25, 0.6794], ["O", "2e", 0.8024, 0.25, 0.9473], ["O", "2e", 0.855, 0.25, 0.1752]], "relaxed_in": "r²SCAN", "starting_structure": "a calculated one from the Materials Project", "slab": {"atoms": 72, "thickness_A": 20.7, "surface_cell": {"a": 3.56, "b": 12.15, "gamma": 90.0}}}, "values": {"surface_energy_J_per_m2": 0.47, "ionisation_energy_eV": 6.02, "electron_affinity_eV": 5.08, "ionisation_energy_hse06_eV": 6.75, "electron_affinity_hse06_eV": 4.67, "gap_at_face_eV": 0.94, "tensile_surface_stress_averaged_over_directions_N_per_m": -0.3, "outer_atoms_move_out_from_slab_middle_A": {"Ag": -0.27}}, "ground_state": {"method": "r²SCAN", "program": "dft", "energy_above_hull_meV_per_atom": 0, "magnetic_order": "none"}, "notes_on_the_results": {"notes": ["Another cut of this face, which the learned potential puts about as low or lower, wasn't calculated to the end or failed a check."]}, "run_times": {"this_property": ["The learned potential PET-OMat, first guess at the structure, which DFT may not use (24 atoms): 10 s on 4 vCPUs (Intel Xeon).", "The learned potential PET-OMat, screening and relaxations of candidate slabs, 4 runs: from 2.0 min (at most 128 atoms, 1 face) to 12 min (at most 128 atoms, 15 faces) on 16 vCPUs, summing to 24 min.", "r²SCAN relaxation in a fixed cell, 9 runs (cell with vacuum): from 20 s (48 atoms, 14 k-points, 6 steps) to 2.1 min (48 atoms, 28 k-points, 8 steps) on 16 vCPUs, summing to 8.2 min.", "r²SCAN single point, 19 runs: from 8 s (24 atoms, 96 k-points) to 4.6 min (96 atoms, 64 k-points, cell with vacuum) on 16 vCPUs, summing to 19 min.", "r²SCAN single point, 2 runs (24 atoms, cell with vacuum): 39 s (15 k-points) and 79 s (32 k-points) on 4 vCPUs (Intel Xeon).", "r²SCAN single point with band energies, 4 runs (cell with vacuum): from 40 s (48 atoms, 32 k-points, bands at 28 k-points) to 2.5 min (72 atoms, 24 k-points, bands at 23 k-points) on 16 vCPUs, summing to 4.8 min.", "r²SCAN single point with band energies, 2 runs (24 atoms, bands at 1 k-point): 36 s (60 k-points) and 37 s (70 k-points) on 4 vCPUs (Intel Xeon).", "HSE06 single point with band energies (24 atoms, 70 k-points, bands at 6 k-points): 39 s on 16 vCPUs (AMD EPYC).", "HSE06 single point, 4 runs (cell with vacuum): from 46 s (24 atoms, 15 k-points) to 2.6 min (48 atoms, 10 k-points) on 16 vCPUs, summing to 6.9 min.", "Together these used 17 vCPU-hours.", "These runs were for 6 cuts of its faces together."]}}